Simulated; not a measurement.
{"formula": "Tl2CdNp3O12", "space_group": "C2/m", "property": "magnetic ground state among collinear orders", "method": {"name": "r²SCAN+U (U = 1 eV on Np)", "program": "dft", "known_error": "Our tests don't give its error for the magnetic order of a compound of Np or Pu, and it can choose the wrong order, or give one to a crystal that really has none."}, "notes": ["The moments are spins alone, and a site's is that within a sphere whose radius is about 0.4 of its atom's shortest bond.", "A label such as Np1 counts that element's sites, in the structure's order.", "The values with spin–orbit coupling rest on a further run, with no atom moved and the spins started along c. All the others leave it out. A small change in an actinide's spin doesn't show that the coupling matters little.", "The moments on neptunium are the spins alone, without the orbital moment, which opposes the spin and is usually as large or larger. The real moments on neptunium, and their order, may be quite different, or they may vanish.", "With spin–orbit coupling a gap in r²SCAN+U is usually too narrow, so it needn't be nearer the real one than the gap without.", "With a U, an order of the f orbitals can distort a crystal far more than it really does."], "caution": "Some of these results are doubtful; see the notes after them.", "structure": {"cell": {"a": 13.019, "b": 8.045, "c": 7.577, "beta": 121.66}, "sites": [["Tl", "4i", 0.3254, 0, 0.654], ["Cd", "2a", 0, 0, 0], ["Np", "2c", 0, 0, 0.5], ["Np", "4e", 0.25, 0.25, 0], ["O", "4i", 0.0728, 0, 0.342], ["O", "4i", 0.3069, 0, 0.0572], ["O", "8j", 0.1295, 0.187, 0.6964], ["O", "8j", 0.1349, 0.2078, 0.071]], "relaxed_in": "r²SCAN+U (U = 1 eV on Np)", "starting_structure": "a calculated one from the Alexandria database"}, "values": {"magnetic_order": "ferromagnetic", "kind_of_order_is_decided_in_this_method": false, "net_moment_μB_per_formula_unit": 1.0, "magnetisation_T": 0.035, "site_moments_μB": {"Np1": 0.92, "O1": -0.04}, "with_spin_orbit": {"sizes_of_spin_moments_μB": {"Np": {"from": 0.01, "to": 0.86}}, "net_spin_moment_μB_per_formula_unit": 0.95}, "without_it_on_the_same_k_points": {"sizes_of_spin_moments_μB": {"Np": {"from": 0.01, "to": 0.92}}, "net_spin_moment_μB_per_formula_unit": 1.0}, "list_of_orders": [{"order": "parallel spins", "energy_meV_per_magnetic_atom": 0}, {"order": "spins opposed in all of the Np1–Np1 pairs at 7.58 Å and all at 7.65 Å", "energy_meV_per_magnetic_atom": 0.0}, {"order": "spins opposed in all of the Np1–Np1 pairs at 7.58 Å and half at 7.65 Å", "energy_meV_per_magnetic_atom": 0.2}, {"order": "spins opposed in none of the Np1–Np1 pairs at 7.58 Å and half at 7.65 Å", "energy_meV_per_magnetic_atom": 0.3}]}, "ground_state": {"method": "r²SCAN+U", "program": "dft", "energy_above_hull_meV_per_atom": 125}, "notes_on_the_results": {"notes": ["By their coarse meshes of k-points, the list's energies can be several meV off.", "The crystal's relaxation began in space group R-3m with 18 atoms in the primitive cell, and didn't keep that symmetry.", "Started from a learned potential's guess instead, DFT relaxes the crystal into another form, with space group P-1 and 19.07 Å³ per atom, which is 7 meV per atom lower, and which the energy above the hull doesn't count. That form is ferromagnetic, with moments of up to 0.95 μB within atomic spheres.", "The magnetic order is undecided, since the lowest states are too close to rank with confidence. One of them has opposed spins and no net moment, and the values are for another. The spins lie 7.6 Å or more apart and hardly couple, so they would be paramagnetic at all but the lowest temperatures.", "This is the lowest state found from seven collinear starts. The list's distances and energies, per magnetic atom, are from rougher runs with fewer k-points, on the structure relaxed from parallel spins. With the full k-points, and relaxed only where that promised a gain, the best other state lies within 0.1 meV per magnetic atom of it. The list leaves out further states, from +0.5 up. The atoms that count as magnetic here are 1/3 of the Np.", "The electrons with a U may settle in several states, and this is the lowest that a search found in this cell. The orbitals with a U have less symmetry than the starting structure, and the atoms were free to follow. A run that starts from free atoms' orbitals, with high parallel spins, ends instead in a metal with moments of 0.3 μB. Before DFT's relaxation, which may have begun from a structure that a learned potential had relaxed, that lies 21 meV per atom above the lowest state that a search of the orbitals finds."]}}